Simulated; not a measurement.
{"formula": "CsVCl3", "space_group": "P6_3/mmc", "property": "magnetic ordering temperature, exchange couplings and magnons", "method": {"name": "r²SCAN+U+rVV10 (U = 1 eV on V) fit to collinear orders' energies, with a classical Monte Carlo", "program": "The DFT code and UppASD 6.0.2", "known_error": "On oxides and fluorides with a U it was mostly too low, and came within a quarter of the measured ordering temperature for 7 of 9 in our first test but only 1 of 11 in a second, where it gave 0.1 to 2 times the measured one, and it was far too high for a ferromagnetic iodide."}, "notes": ["The couplings are from the energies of collinear orders, with the relaxed crystal held. 10 runs were made, in cells of up to 20 atoms. The k-meshes have 16 to 64 points.", "The Curie–Weiss temperature is much rougher than an ordering temperature, and can have the wrong sign where couplings compete.", "A coupling's neighbours are the number of such pairs that an atom of its first site has, on average.", "With the same couplings, quantum spins S would have mean-field and Curie–Weiss temperatures (S + 1)/S times as large as these classical ones.", "With a U the couplings and magnons may still be too strong. Classical spins order too low, which can hide that in the temperature.", "The remaining notes are on the crystal's structure and ground state.", "In our tests on five chlorides and bromides, the gap in r²SCAN with a U was up to 1.5 eV too narrow.", "r²SCAN+U+rVV10 can choose the wrong magnetic order, or give one to a crystal that really has none."], "caution": "Some of these results are doubtful; see the notes after them.", "structure": {"cell": {"a": 7.182, "c": 6.005}, "sites": [["Cs", "2c", "1/3", "2/3", 0.25], ["V", "2a", 0, 0, 0], ["Cl", "6h", 0.8404, 0.6808, 0.25]], "relaxed_in": "r²SCAN+U+rVV10 (U = 1 eV on V)", "starting_structure": "a measured one from the Crystallography Open Database"}, "values": {"neel_temperature_K": null, "mean_field_temperature_K": 507, "curie_weiss_temperature_K": -540, "model_keeps_the_order": true, "magnon_bandwidth_meV": 85, "fastest_magnon_speed_km_per_s": 38, "mean_spins_with_what_they_induce_μB": {"V": 3.0}, "chief_couplings": [{"pair": "V–V", "distance_Å": 3.0, "neighbours": 2, "spins": "opposed", "J_meV": -67.4}, {"pair": "V–V", "distance_Å": 6.01, "neighbours": 2, "spins": "parallel", "J_meV": -2.1}, {"pair": "V–V", "distance_Å": 7.18, "neighbours": 6, "spins": "67% opposed", "J_meV": -0.11}]}, "measured": ["The measured magnetic order is antiferromagnetic, at low temperature (quoted by Manuel et al., Physical Review B, 2011).", "The measured Néel temperature is 13.8 K, by neutron scattering (quoted by Collins and Petrenko, arXiv:cond-mat/9706153, 1997).", "A real order can be non-collinear, or repeat over a longer distance than any of the few arrangements that are calculated."], "ground_state": {"method": "r²SCAN+U+rVV10", "program": "dft", "energy_above_hull_meV_per_atom": 0, "magnetic_order": "antiferromagnetic"}, "notes_on_the_results": {"notes": ["They are fitted to E = −Σ J e·e over pairs of unit vectors, so a positive J favours parallel spins. There are 3 couplings, out to 7.2 Å, which take in those of longer bonds. The fit misses the energies by 0.04 meV per spin, where those energies span 140 meV per spin.", "All of one atom's couplings add up to: V +131 meV. In such a sum each counts as positive where it favours this order. In the model, parallel spins lie 135 meV per spin above this order, with the structure held.", "This order isn't quite stable in the model, but cooling it in UppASD finds nothing that is lower by a thousandth of its energy.", "In a classical Monte Carlo (UppASD) it orders at 19 K, against 507 K in mean field. Its couplings of over a twentieth of the strongest join the spins only into chains. The Monte Carlo's figure then rests on what little holds the order together, and on the shape of the sample that was simulated, so it isn't given as a value. Whether and where the real crystal orders would also depend on quantum fluctuations and on the anisotropy, which is left out.", "The magnons are from linear spin-wave theory without anisotropy. The long waves' speed in the slowest direction couldn't be settled.", "The remaining notes are on the crystal's structure and ground state.", "An estimate puts this formula's other structure higher. It rests on a stored DFT result in the DFT code's r²SCAN+U, shifted by a fit to the scale of the DFT code's r²SCAN+U+rVV10. Only the shift depends on a structure that a learned potential relaxed."]}, "run_times": {"this_property": ["r²SCAN+U+rVV10 single point, 7 runs (spin-polarised): from 10 s (10 atoms, 4×4×4 k-mesh) to 24 s (20 atoms, 32 k-points) on 4 vCPUs (AMD EPYC), summing to 2.1 min.", "r²SCAN+U+rVV10 single point, 3 runs (20 atoms, spin-polarised): from 8 s (32 k-points) to 15 s (24 k-points) on 16 vCPUs (AMD EPYC), summing to 32 s.", "UppASD, classical Heisenberg Monte Carlo temperature scan with the model's ground state and spin waves (4 spins and 20 couplings per cell, supercells of some thousands of spins): 23 s on 16 vCPUs (AMD EPYC).", "Together these used 23 vCPU-minutes."]}}